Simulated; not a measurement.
{"formula": "Zr2TaAl", "space_group": "Pmmm", "property": "optical response and colour of a metal", "method": {"name": "r²SCAN", "program": "dft", "known_error": "In our tests on 21 metals, its reflectance near 633 nm missed the measured one by 4 percentage points in the median, but by 19 to 28 in copper, TiN and AuAl₂, and in an earlier test by 38 in VN."}, "notes": ["The spectrum is that of independent particles, without local fields or spin–orbit coupling. The free electrons' damping isn't calculated, but taken as 0.1 eV. The transitions between bands are smeared by 0.1 eV, and their lifetimes, which would smooth peaks and dips, are left out.", "A reflectance is a flat surface's at normal incidence, and the colour is that of its mirror reflection in daylight. They and ε are means over polarisations. The film is free-standing and has that mean ε, and the sunlight is AM1.5G. The sphere is far smaller than the wavelength, and a value for a range is a mean over photon energy.", "The lowest plasmon is taken as the first energy at which ε₁ rises through zero with an ε₂ under 2, or under 5 if that zero is sharp. The strongest peak of energy loss can lie far higher. Over 8 eV ε₁ often grazes zero, so the plasmon can be many eV wide, and another zero could have counted. Its energy hasn't been tested against measurement."], "structure": {"cell": {"a": 3.19, "b": 3.774, "c": 6.633}, "sites": [["Zr", "2q", 0, 0, 0.2546], ["Ta", "1f", 0.5, 0.5, 0], ["Al", "1h", 0.5, 0.5, 0.5]], "relaxed_in": "r²SCAN", "starting_structure": "a calculated one from the Alexandria database"}, "values": {"unscreened_plasma_energy_of_free_electrons_eV": 4.5, "least_unscreened_plasma_energy_over_polarisations_eV": 2.92, "polarisation_of_plasmon_and_onset": "along a", "lowest_plasmon_eV": 17.36, "interband_onset_eV": null, "reflectance_percent": {"450 nm": 57, "550 nm": 56, "633 nm": 56, "650 nm": 56}, "permittivity_at_633_nm": {"ε1": 2.2, "ε2": 25}, "interband_ε2": {"0.5 eV": 36, "0.75 eV": 32, "1 eV": 28, "1.25 eV": 32, "1.5 eV": 29, "2 eV": 25, "3 eV": 15, "5 eV": 9.5}, "colour_CIELAB": {"L*": 80, "a*": 1, "b*": 0, "C*": 1}, "sunlight_absorbed_by_an_opaque_piece_percent": 41, "daylight_through_a_10_nm_film_percent": 19, "width_of_hyperbolic_range_eV": 0.0, "absorption_of_a_small_sphere_in_water_um2_per_um3": {"400 to 700 nm": 13, "700 to 1350 nm": 4.5}, "mean_interband_ε2_from_800_to_2500_nm": 31}, "ground_state": {"method": "r²SCAN", "program": "dft", "energy_above_hull_meV_per_atom": 112, "magnetic_order": "none"}, "notes_on_the_results": {"notes": ["The free electrons' plasma energy is 4.50 eV (6.1 along a, 3.9 along b and 2.9 along c). The plasmon is given for light polarised along a, where the crystal conducts best. That polarisation's ε₁ first rises through zero at 1.19 eV, but with an ε₂ of 26 that is too damped to count as a plasmon. The lowest zero that is sharp, or has little loss, is the plasmon at 17.36 eV.", "For light polarised along a, the ε₂ of the transitions between bands is already over 1 at 0.3 eV, the lowest energy that is looked at, so no onset is given. A clear window, in which it stays under 1 just above the plasmon, is looked for only where the plasmon lies under 5 eV.", "At 633 nm, by axis, ε is 1.4 + 21i along a, −1.1 + 27i along b and 6.4 + 28i along c. Depending on the polarisation, it reflects 53% along a, 59% along b and 56% along c, a contrast of 6 points.", "The absorption of a small sphere of it in water has no strong, clear peak between 0.5 and 5 eV, but rises to 56 μm² per μm³ by 5 eV. The sphere's plasmon needs ε₁ near −3.5 and a small ε₂.", "From 1.89 eV to 2.77 eV, ε₁ is negative for one polarisation and positive for another, and that is the widest of several such stretches. But to count as hyperbolic it has to be larger in size than ε₂ in both, and no such range is 0.05 eV wide. Within that stretch it comes nearest at 2.60 eV, where ε is −1.7 + 20i along a, −4.9 + 21i along b and 5.1 + 22i along c."]}, "run_times": {"this_property": ["r²SCAN single point with independent-particle optics (4 atoms, 770 k-points, 385-point k-mesh for the optics, 60 bands, k·p interpolation between the k-points): 29 s on 4 vCPUs (Intel Xeon)."]}}